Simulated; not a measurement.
{"formula": "Sr2IrInN", "space_group": "P4/mmm", "property": "electric field gradients and quadrupole couplings", "method": {"name": "r²SCAN", "program": "dft", "known_error": "These runs use's own PAW data, which differ from the ground state's."}, "notes": ["The gradients are for atoms at rest. Vzz is the tensor's principal value of largest size. A coupling is the size of eQVzz/h, for the isotope's tabulated quadrupole moment Q (Stone, IAEA, INDC(NDS)-0833, 2021).", "Spin–orbit coupling is left out, which can move the gradients at and beside Ir and In. In our tests it moved some heavy elements' by next to nothing, and Bi's in Bi₂Se₃ by over half."], "caution": "Some of these results are doubtful; see the notes after them.", "values": {"sites": {"Sr": {"Vzz_1e21_V_per_m2": -6.33, "asymmetry": 0.6, "isotope": "87Sr", "quadrupole_coupling_size_MHz": 46.7, "highest_NQR_line_MHz": 7.55}, "Ir": {"Vzz_1e21_V_per_m2": -48.4, "asymmetry": 0.0, "Vzz_axis": "along c (towards a neighbouring N)", "isotope": "191Ir", "quadrupole_coupling_size_MHz": 955, "highest_NQR_line_MHz": 478}, "In": {"Vzz_1e21_V_per_m2": -3.69, "asymmetry": 0.0, "isotope": "115In", "quadrupole_coupling_size_MHz": 68.9, "highest_NQR_line_MHz": 11.5}, "N": {"Vzz_1e21_V_per_m2": -4.64, "asymmetry": 0.0, "isotope": "14N", "quadrupole_coupling_size_MHz": 2.29, "highest_NQR_line_MHz": 1.72}}}, "structure": {"cell": {"a": 5.58, "c": 3.771}, "sites": [["Sr", "2e", 0, 0.5, 0.5], ["Ir", "1a", 0, 0, 0], ["In", "1c", 0.5, 0.5, 0], ["N", "1b", 0, 0, 0.5]], "relaxed_in": "r²SCAN", "starting_structure": "a calculated one from the Alexandria database"}, "ground_state": {"method": "r²SCAN", "program": "dft", "energy_above_hull_meV_per_atom": 84, "magnetic_order": "none"}, "notes_on_the_results": {"notes": ["By Löwdin's projections in the DFT code, Ir's d orbitals hold 7.69 electrons, and dxy + dx²−y² − (dxz + dyz)/2 − dz² is +0.92, with z along the axis of Vzz. These counts move charge from anions to cations, so they compare only between sites with like neighbours, and to about 0.03 electron. A positive imbalance makes Vzz more positive, but uneven p orbitals, which aren't counted, often outweigh it.", "The gradient at Ir is less sure than the known error says.", "At Sr, In and N, a coarser mesh of k-points may change the gradient by up to a quarter, or by 0.04 × 10²¹ V/m² where it is small."]}, "run_times": {"this_property": ["r²SCAN single point with electric field gradients (5 atoms, 3,388 k-points): 46 s on 4 vCPUs (Intel Xeon).", "r²SCAN single point with electric field gradients on a coarser k-mesh as a check (5 atoms, 1,536 k-points): 23 s on 4 vCPUs (Intel Xeon).", "r²SCAN single point (5 atoms, 784 k-points): 15 s on 4 vCPUs (AMD EPYC).", "Together these used 5.6 vCPU-minutes."]}}